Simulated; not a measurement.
{"formula": "Cd(HF)(AsF6)2", "space_group": "P2_1/c", "property": "electric field gradients and quadrupole couplings", "method": {"name": "r²SCAN", "program": "dft", "known_error": "In our tests on 74 crystals, 83 quadrupole couplings of various elements lay typically 10% from the measured ones, and within 25% four times in five, though small ones can be far off."}, "notes": ["The gradients are for atoms at rest. Vzz is the tensor's principal value of largest size. A coupling is the size of eQVzz/h, for the isotope's tabulated quadrupole moment Q (Stone, IAEA, INDC(NDS)-0833, 2021). A site's number counts its element's sites in the structure's order.", "Our tests had no ²H.", "The remaining notes are on the crystal's structure and ground state.", "The gap of a halide in r²SCAN is typically 25 to 35% too narrow, by our tests."], "caution": "Some of these results are doubtful; see the notes after them.", "values": {"sites": {"Cd": {"Vzz_1e21_V_per_m2": 3.69, "asymmetry": 0.89}, "As1": {"Vzz_1e21_V_per_m2": -8.11, "asymmetry": 0.39, "Vzz_axis": "towards a neighbouring F", "isotope": "75As", "quadrupole_coupling_size_MHz": 61.0, "highest_NQR_line_MHz": 31.3}, "As2": {"Vzz_1e21_V_per_m2": 6.21, "asymmetry": 0.37, "Vzz_axis": "towards a neighbouring F", "isotope": "75As", "quadrupole_coupling_size_MHz": 46.7, "highest_NQR_line_MHz": 23.9}, "H": {"Vzz_1e21_V_per_m2": 4.13, "asymmetry": 0.02, "isotope": "2H", "quadrupole_coupling_size_MHz": 0.286, "highest_NQR_line_MHz": 0.215}, "F1": {"Vzz_1e21_V_per_m2": 17.6, "asymmetry": 0.23}, "F2": {"Vzz_1e21_V_per_m2": 20.8, "asymmetry": 0.03}, "F3": {"Vzz_1e21_V_per_m2": 20.7, "asymmetry": 0.04}, "F4": {"Vzz_1e21_V_per_m2": 20.9, "asymmetry": 0.08}, "F5": {"Vzz_1e21_V_per_m2": 20.8, "asymmetry": 0.1}, "F6": {"Vzz_1e21_V_per_m2": 22.3, "asymmetry": 0.01}, "F7": {"Vzz_1e21_V_per_m2": 23.9, "asymmetry": 0.19}, "F8": {"Vzz_1e21_V_per_m2": 22.1, "asymmetry": 0.04}, "F9": {"Vzz_1e21_V_per_m2": 18.9, "asymmetry": 0.16}, "F10": {"Vzz_1e21_V_per_m2": 20.6, "asymmetry": 0.05}, "F11": {"Vzz_1e21_V_per_m2": 19.6, "asymmetry": 0.09}, "F12": {"Vzz_1e21_V_per_m2": 21.7, "asymmetry": 0.01}, "F13": {"Vzz_1e21_V_per_m2": 17.7, "asymmetry": 0.25}}}, "structure": {"cell": {"a": 9.411, "b": 9.345, "c": 10.562, "beta": 104.02}, "sites": [["Cd", "4e", 0.2571, 0.1718, 0.0111], ["As", "4e", 0.0036, 0.6252, 0.2986], ["As", "4e", 0.4919, 0.6667, 0.6766], ["H", "4e", 0.1876, 0.036, 0.5941], ["F", "4e", 0.0476, 0.2249, 0.0756], ["F", "4e", 0.0487, 0.5252, 0.176], ["F", "4e", 0.1054, 0.2588, 0.8166], ["F", "4e", 0.1063, 0.5118, 0.4203], ["F", "4e", 0.1485, 0.0214, 0.2054], ["F", "4e", 0.1502, 0.7341, 0.3126], ["F", "4e", 0.2402, 0.0773, 0.5381], ["F", "4e", 0.3452, 0.723, 0.1569], ["F", "4e", 0.3497, 0.0654, 0.8178], ["F", "4e", 0.3896, 0.5407, 0.5676], ["F", "4e", 0.3954, 0.2069, 0.2201], ["F", "4e", 0.4582, 0.5799, 0.807], ["F", "4e", 0.4621, 0.253, 0.9587]], "relaxed_in": "r²SCAN", "starting_structure": "a measured one from the Crystallography Open Database"}, "ground_state": {"method": "r²SCAN", "program": "dft", "energy_above_hull_meV_per_atom": 0, "magnetic_order": "none"}, "notes_on_the_results": {"notes": ["By Löwdin's projections, As1's p orbital along the axis of Vzz holds 0.56 electrons, and the two across it 0.56 each on average; As2's p orbital along the axis of Vzz holds 0.56 electrons, and the two across it 0.56 each on average. These counts move charge from anions to cations, so they compare only between sites with like neighbours, and to about 0.03 electron. In our tests an imbalance of under 0.2 electron followed the gradient poorly.", "Where the asymmetry is near 1, Vzz's sign and axis say little."]}, "run_times": {"this_property": ["r²SCAN single point with electric field gradients (68 atoms, 40 k-points): 30 s on 16 vCPUs (AMD EPYC).", "r²SCAN single point (68 atoms, 40 k-points): 1.8 min on 16 vCPUs (Intel Xeon).", "Together these used 37 vCPU-minutes."]}}